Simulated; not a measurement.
{"material": "amorphous SiO₂/largely crystalline HfO₂ with an oxide layer of 75% Li and 25% Dy", "family": "dipole layers between amorphous silica and largely crystalline hafnia", "design": {"dopant": "Li", "codopant": "Dy", "share": 25}, "added_cations_1e14_per_cm2": {"Dy": 1.81, "Li": 5.44}, "method": "Learned potentials made this structure. NEP89 quenched the two films, and PET-MAD relaxed them, and then, with every mass set to 25 u, melted the middle of the stack at 5000 K, held it at 3200 K for 4.5 ps, cooled it to 1400 K in 9 ps and then to 100 K, and relaxed it. r²SCAN in our DFT code at 500 eV (PAW, Γ point, dipole correction) then relaxed it for up to 12 steps, towards 0.12 eV/Å. Atoms tagged 0 stayed where the potentials put them, and those tagged 2 moved as one body. The undoped stacks' and crystalline oxides' values were calculated beforehand in our DFT code, with the same PAW files. A threshold shift is the vacuum step of a blank, which is the same stack with a layer of HfO₂, less this stack's. The learned potential is poor for open 4f shells, so it melted Y in place of Dy, and only the DFT relaxation tells the two apart. There Dy is trivalent, with its 4f electrons held in the core, so their levels are left out of the gap.", "check_against_measurements": "This method missed its check: for six elements, differences between mean shifts were 0.32 V off, where 0.25 was allowed and predicting no change gives 0.44. That supports a large change's direction, and not its size. The other quantities are unchecked. Measured with Dy alone, in other stacks: about −0.25 V from a 1 nm cap, of which an unknown share reached the interface (Van Elshocht et al., Journal of Vacuum Science and Technology B 27, 209, 2009). No measured shift was compared for Li.", "limits": "There is no silicon channel, gate metal or fixed charge, and the layer was put at the interface by hand. The potentials have no explicit long-range electrostatics. PET-MAD's energies favour large dipoles more than r²SCAN's do, so it probably exaggerates differences between layers. The slab's free faces can set its gap. The melt's height is fixed by an assumed volume for each oxide, which the added thickness mostly repeats.", "note": "This is one small glass. Its step scatters from glass to glass by 0.6 to 1.2 V, depending on the layer, so only the mean of many is a prediction. A state's shares are as our DFT code divides it among the atoms, and another division would give other shares.", "caution": "Some of these results are doubtful; see the notes after them.", "zero_of_the_shifts": "The blank only adds HfO₂ to HfO₂, which should shift nothing, yet its vacuum step lies 0.26 ± 0.05 V from that of the stack with no layer, for an unknown cause. So the zero of these shifts is unsure by about that much, and those from the blank were mostly more negative than the measured ones.", "threshold_shift_of_all_cells_V": {"mean": -0.707, "standard_error": 0.075, "cells": 128, "mean_from_the_stack_with_no_layer": -0.443}, "r2SCAN": {"vacuum_step_hafnia_less_silica_eV": -0.223, "slab_gap_eV": 4.202, "highest_filled_state_shares": {"O": 0.95, "Si": 0.0, "Hf": 0.04, "Dy": 0.01, "Li": 0.01}, "lowest_empty_state_shares": {"O": 0.63, "Si": 0.33, "Hf": 0.01, "Dy": 0.0, "Li": 0.03}, "threshold_shift_V": -1.336, "largest_force_left_eV_per_angstrom": 0.102, "dopants": {"Dy": {"effective_coordination_number": 5.96, "oxygen_bond_angstrom": 2.286, "share_of_its_oxygens_on_Si": 0.25, "share_of_its_oxygens_on_Hf": 0.92}, "Li": {"effective_coordination_number": 3.05, "oxygen_bond_angstrom": 1.914, "share_of_its_oxygens_on_Si": 0.88, "share_of_its_oxygens_on_Hf": 0.25}}, "Si_O_Si_bridges": 43, "oxygens_on_one_Si": 10, "O_O_bonds": 0}, "structure_from_the_learned_potentials": {"cell_angstrom": [10.5, 10.5, 27.0], "elements": "O O Si O O O O Si Si O O Si O O O Si O O Si Si Si O O Si O O O Si O O Si Si O O O O O Si Si O O O Si Si O O Si O O Si O O O O O O O O O Si O Si Si O O O O Si Si O O Si O Hf O Hf O Hf Hf O O Hf Hf O O O O Hf O O O O O O O Hf O Hf O Hf O Hf O O Hf O O Hf O O O Hf O Hf O O O O O Hf O O O Hf O O O O Hf Hf O Hf Hf Hf O O O Hf O O O O O Hf Dy O Li O Li O O Dy O Li Li Li Li O", "tags": "01110100010100111001001000001100110001001010111011101010000110101111011111221112112122221122211211111212211122222222111112111212122112122221122211111111111111", "positions_angstrom": [[2.293, 9.936, 7.006], [8.113, 0.467, 9.518], [5.974, 5.185, 12.182], [2.647, 5.954, 10.218], [10.026, 10.475, 7.211], [9.892, 7.008, 11.836], [7.614, 9.796, 5.903], [3.198, 8.731, 6.412], [0.568, 2.601, 8.479], [2.364, 0.516, 11.086], [9.346, 1.275, 5.114], [6.288, 10.386, 12.228], [1.461, 1.271, 8.487], [9.196, 4.045, 5.246], [6.667, 3.81, 12.744], [6.411, 6.329, 9.608], [7.182, 6.338, 12.383], [6.15, 9.936, 8.058], [1.002, 10.329, 7.906], [8.281, 3.352, 12.616], [3.392, 6.002, 7.288], [3.493, 7.612, 7.565], [8.996, 4.561, 11.776], [0.441, 7.893, 5.612], [5.853, 1.203, 6.097], [0.282, 7.858, 7.253], [1.754, 5.787, 7.355], [6.083, 5.442, 6.554], [8.02, 6.374, 9.966], [5.84, 0.532, 10.714], [0.398, 6.431, 8.064], [9.341, 2.633, 6.035], [5.894, 4.963, 10.522], [4.75, 9.994, 16.185], [2.081, 8.043, 5.34], [0.166, 2.857, 6.937], [4.703, 9.292, 5.93], [2.814, 4.455, 9.591], [6.062, 10.117, 6.442], [10.09, 9.16, 5.03], [1.688, 6.043, 12.455], [6.029, 2.026, 8.557], [3.022, 5.948, 13.486], [9.2, 10.286, 5.806], [1.038, 9.428, 9.237], [1.398, 3.86, 9.045], [1.186, 9.954, 10.762], [9.614, 5.577, 7.468], [10.225, 0.118, 11.14], [2.62, 2.111, 11.649], [9.843, 2.33, 9.5], [6.267, 6.156, 7.997], [4.567, 5.73, 12.776], [4.55, 5.86, 6.087], [3.71, 1.892, 12.843], [10.116, 6.56, 5.1], [7.469, 5.895, 5.78], [5.995, 3.833, 6.558], [8.076, 2.392, 7.015], [6.526, 0.533, 9.242], [6.5, 0.927, 13.506], [9.087, 5.544, 5.891], [9.191, 1.229, 10.482], [3.85, 4.76, 8.258], [1.563, 8.464, 11.44], [2.656, 4.604, 14.251], [5.566, 7.531, 10.191], [1.048, 6.854, 11.166], [6.465, 2.39, 7.04], [8.391, 1.981, 11.686], [0.378, 6.646, 9.644], [8.59, 6.104, 11.466], [7.847, 10.013, 16.284], [7.933, 0.794, 17.908], [4.506, 0.513, 19.96], [7.998, 1.774, 21.539], [7.528, 9.407, 12.116], [1.01, 5.735, 17.843], [4.457, 0.698, 14.244], [6.244, 2.926, 21.968], [6.283, 4.598, 18.324], [6.291, 8.569, 16.819], [9.744, 4.36, 20.437], [0.085, 1.468, 15.946], [4.505, 5.762, 19.955], [9.751, 0.484, 21.913], [0.994, 0.518, 19.956], [4.5, 7.022, 21.536], [9.004, 2.995, 13.991], [9.616, 9.845, 18.183], [9.753, 8.175, 21.966], [8.001, 8.49, 20.153], [4.502, 8.489, 20.148], [6.26, 9.877, 18.356], [2.986, 7.385, 14.248], [4.498, 1.774, 21.539], [7.878, 7.443, 16.265], [4.462, 6.041, 17.788], [7.862, 2.06, 16.234], [6.258, 3.377, 16.692], [3.436, 3.178, 10.488], [0.995, 1.775, 21.538], [9.676, 1.926, 18.192], [0.995, 3.242, 20.146], [0.997, 7.025, 21.533], [9.588, 9.302, 14.452], [2.504, 6.966, 17.285], [9.632, 3.211, 16.619], [6.254, 0.484, 21.911], [4.498, 3.236, 20.144], [2.747, 5.733, 21.898], [9.75, 9.612, 20.44], [7.993, 5.768, 19.956], [2.746, 4.355, 20.434], [7.995, 3.241, 20.148], [0.989, 5.766, 19.953], [4.736, 4.714, 16.314], [4.696, 7.496, 16.319], [6.282, 7.102, 18.215], [9.56, 8.718, 16.339], [2.888, 9.836, 18.239], [2.748, 8.172, 21.964], [2.593, 1.757, 17.493], [4.354, 0.746, 17.794], [0.804, 4.365, 16.356], [6.248, 5.733, 21.912], [9.974, 7.004, 17.483], [6.248, 8.174, 21.97], [2.967, 8.627, 15.958], [6.253, 9.608, 20.442], [8.006, 0.517, 19.958], [0.909, 0.549, 17.65], [8.046, 5.989, 17.79], [6.246, 4.359, 20.439], [1.051, 9.321, 16.49], [9.745, 2.926, 21.966], [2.748, 0.483, 21.906], [7.999, 7.022, 21.54], [2.747, 2.924, 21.964], [2.863, 10.07, 14.502], [7.965, 4.561, 16.364], [1.0, 8.492, 20.142], [9.744, 5.734, 21.908], [2.751, 9.608, 20.439], [8.654, 0.777, 14.476], [4.939, 9.637, 12.79], [3.786, 7.509, 9.78], [4.702, 2.092, 15.821], [5.317, 3.08, 10.108], [6.109, 1.906, 18.081], [2.823, 4.627, 18.274], [2.884, 3.54, 16.121], [1.262, 2.797, 11.981], [3.077, 8.935, 12.997], [6.181, 7.994, 11.927], [9.172, 8.718, 12.72], [1.033, 4.145, 13.132], [9.668, 4.593, 18.329]]}, "structure_after_r2SCAN": {"cell_angstrom": [10.5, 10.5, 27.0], "elements": "O O Si O O O O Si Si O O Si O O O Si O O Si Si Si O O Si O O O Si O O Si Si O O O O O Si Si O O O Si Si O O Si O O Si O O O O O O O O O Si O Si Si O O O O Si Si O O Si O Hf O Hf O Hf Hf O O Hf Hf O O O O Hf O O O O O O O Hf O Hf O Hf O Hf O O Hf O O Hf O O O Hf O Hf O O O O O Hf O O O Hf O O O O Hf Hf O Hf Hf Hf O O O Hf O O O O O Hf Dy O Li O Li O O Dy O Li Li Li Li O", "tags": "01110100010100111001001000001100110001001010111011101010000110101111011111221112112122221122211211111212211122222222111112111212122112122221122211111111111111", "positions_angstrom": [[2.293, 9.936, 7.006], [8.052, 0.492, 9.517], [5.788, 5.168, 12.136], [2.79, 5.92, 10.168], [10.026, 10.475, 7.211], [9.611, 7.125, 11.805], [7.614, 9.796, 5.903], [3.198, 8.731, 6.412], [0.568, 2.601, 8.479], [2.264, 0.521, 11.044], [9.346, 1.275, 5.114], [6.064, 10.369, 12.092], [1.461, 1.271, 8.487], [9.196, 4.045, 5.246], [6.527, 3.822, 12.724], [6.301, 6.318, 9.599], [6.967, 6.349, 12.37], [6.15, 9.936, 8.058], [1.002, 10.329, 7.906], [8.133, 3.394, 12.581], [3.392, 6.002, 7.288], [3.493, 7.612, 7.565], [8.872, 4.633, 11.812], [0.441, 7.893, 5.612], [5.853, 1.203, 6.097], [0.282, 7.858, 7.253], [1.754, 5.787, 7.355], [6.083, 5.442, 6.554], [7.904, 6.372, 9.96], [5.679, 0.554, 10.613], [0.398, 6.431, 8.064], [9.341, 2.633, 6.035], [5.807, 4.934, 10.482], [4.544, 9.871, 15.815], [2.081, 8.043, 5.34], [0.166, 2.857, 6.937], [4.703, 9.292, 5.93], [2.81, 4.458, 9.571], [6.062, 10.117, 6.442], [10.09, 9.16, 5.03], [1.414, 6.002, 12.232], [6.029, 2.026, 8.557], [2.771, 5.889, 13.268], [9.2, 10.286, 5.806], [0.963, 9.445, 9.244], [1.379, 3.877, 9.016], [1.053, 10.014, 10.757], [9.614, 5.577, 7.468], [10.091, 0.167, 11.131], [2.457, 2.135, 11.571], [9.796, 2.352, 9.449], [6.267, 6.156, 7.997], [4.362, 5.676, 12.669], [4.55, 5.86, 6.087], [3.47, 1.955, 12.816], [10.116, 6.56, 5.1], [7.469, 5.895, 5.78], [5.995, 3.833, 6.558], [8.076, 2.392, 7.015], [6.48, 0.54, 9.216], [6.225, 0.923, 13.33], [9.087, 5.544, 5.891], [9.11, 1.302, 10.448], [3.85, 4.76, 8.258], [1.289, 8.541, 11.494], [2.367, 4.526, 13.953], [5.468, 7.529, 10.162], [0.687, 7.009, 11.216], [6.465, 2.39, 7.04], [8.263, 2.051, 11.622], [0.352, 6.662, 9.651], [8.366, 6.135, 11.482], [7.577, 9.868, 15.871], [7.631, 0.65, 17.508], [4.202, 0.338, 19.542], [7.694, 1.6, 21.121], [7.348, 9.448, 12.019], [0.704, 5.566, 17.438], [4.188, 0.567, 14.045], [5.94, 2.751, 21.55], [5.975, 4.455, 17.92], [6.018, 8.406, 16.435], [9.44, 4.186, 20.019], [-0.239, 1.295, 15.522], [4.202, 5.588, 19.537], [9.447, 0.31, 21.495], [0.691, 0.344, 19.538], [4.196, 6.848, 21.118], [8.9, 2.998, 13.911], [9.288, 9.693, 17.798], [9.45, 8.001, 21.548], [7.698, 8.316, 19.735], [4.199, 8.315, 19.73], [5.982, 9.729, 17.953], [2.7, 7.319, 13.994], [4.195, 1.6, 21.121], [7.593, 7.285, 15.855], [4.166, 5.885, 17.391], [7.536, 1.914, 15.848], [5.954, 3.232, 16.321], [3.354, 3.13, 10.45], [0.692, 1.601, 21.12], [9.38, 1.781, 17.757], [0.691, 3.068, 19.728], [0.693, 6.851, 21.115], [9.407, 9.196, 14.122], [2.196, 6.805, 16.928], [9.306, 3.104, 16.154], [5.951, 0.31, 21.493], [4.194, 3.062, 19.726], [2.444, 5.558, 21.48], [9.447, 9.438, 20.022], [7.69, 5.594, 19.538], [2.443, 4.181, 20.016], [7.692, 3.067, 19.73], [0.686, 5.591, 19.535], [4.43, 4.568, 15.914], [4.39, 7.371, 15.988], [6.006, 6.947, 17.823], [9.276, 8.566, 15.977], [2.736, 9.575, 17.776], [2.444, 7.998, 21.546], [2.27, 1.561, 17.161], [4.096, 0.609, 17.434], [0.502, 4.21, 15.935], [5.945, 5.559, 21.494], [9.683, 6.837, 17.074], [5.944, 8.0, 21.552], [2.673, 8.567, 15.77], [5.95, 9.434, 20.024], [7.702, 0.343, 19.54], [0.539, 0.466, 17.245], [7.754, 5.84, 17.382], [5.943, 4.185, 20.021], [0.736, 9.191, 16.202], [9.442, 2.752, 21.548], [2.444, 0.309, 21.489], [7.696, 6.848, 21.122], [2.443, 2.75, 21.546], [2.557, 10.0, 14.268], [7.633, 4.438, 15.944], [0.696, 8.318, 19.724], [9.441, 5.56, 21.49], [2.447, 9.434, 20.021], [8.429, 0.636, 14.144], [4.729, 9.548, 12.576], [3.697, 7.476, 9.789], [4.382, 1.943, 15.592], [5.224, 3.022, 10.084], [5.842, 1.773, 17.739], [2.517, 4.447, 17.847], [2.579, 3.37, 15.778], [1.043, 2.752, 11.801], [2.825, 8.837, 12.841], [5.935, 7.983, 11.934], [9.026, 8.843, 12.395], [0.752, 4.126, 12.914], [9.354, 4.435, 17.901]]}, "notes_on_the_results": {"known_limit": "Where our DFT code holds a lanthanide's 4f shell in the core, it uses pslibrary's PAW files with an added f projector. That projector was set by agreement with VASP, so a repeat in VASP isn't wholly independent. "}, "run_times": ["melt and quench of 2 cells with the learned potential PET-MAD, 64 runs (158 atoms): 2,567 to 4,824 s each on 4 vCPUs (AMD EPYC, Intel Xeon).", "r²SCAN relaxation in our DFT code, 128 runs (158 atoms): 110 to 700 s each on 16 vCPUs (AMD EPYC, Intel Xeon).", "HSE06 single point in our DFT code, 4 runs (158 atoms): 462 to 659 s each on 16 vCPUs (AMD EPYC)."]}